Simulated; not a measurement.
{"material": "P4/nmm BiOCl(001) on Fm-3m TiC(100)", "what": "A dielectric film's permittivity, and the inverse capacitance of its ideal interface, calculated in r²SCAN+rVV10", "check_against_measurements": "The interface capacitance from this method failed its check against measurements, so it is only an ideal, abrupt interface's and shouldn't be taken for a real device's. On six measured capacitors it did worse than guessing, being about 60 m²/F too low for two of amorphous Al₂O₃, for which sapphire stood in, and from 7 too low to 9 too high for the others. The permittivities were far better than guessing, but also missed the bars that were set beforehand: the static one through a few crystals with soft modes, and the electronic one narrowly.", "cell": {"method": "Both lattices are from r²SCAN+rVV10 in VASP, and the electrode is strained to fit the film. This is the pair's smallest fit, whose faces needn't be those that would grow. The learned potential PET-MAD, with D3's dispersion, relaxed 32 placings and chose the endings and how the two lie. r²SCAN+rVV10 in our DFT code then relaxed the stack to 0.01 eV/Å, within any symmetry that it nearly had, and with the electrode's last 3 Å held where that potential left it. The DFT runs have no spin. It wasn't searched for unstable modes, and nothing tests whether the two would react.", "film": {"bulk_lattice_lengths_A": [3.893, 3.893, 7.352], "atoms": 150, "thickness_between_outer_atoms_A": 34.7, "plane_at_the_interface_before_relaxing": "5 Cl"}, "electrode": {"bulk_lattice_lengths_A": [4.326, 4.326, 4.326], "atoms": 80, "thickness_between_outer_atoms_A": 8.7, "plane_at_the_interface_before_relaxing": "8 Ti and 8 C", "strain_in_the_plane": "+0.6% and +0.6%"}, "shortest_distance_across": "3.18 Å, from the electrode's C to the film's Cl"}, "with_frozen_ions": {"method": "r²SCAN+rVV10, with electrons and then holes drawn in by a charged sheet over the film. The ions are frozen.", "program": "our DFT code", "no_value": "The gate changed the filling of the film's own levels by more than our limit, which is 2% of the added carriers, with both electrons and holes. That says nothing of a real stack's leakage, since this functional's gaps are too narrow and the levels may belong to the film's cut faces."}, "bulk_crystal": {"method": "The dielectric response of the film's bulk crystal in r²SCAN+rVV10, along the film's normal, at 0 K and in a fixed cell", "program": "our DFT code", "known_error": "Against measurements, the electronic value was 5% too high on average (41 crystals). The static one was a median of 5% off (43), but up to 60% too high where a mode is soft, and over three times too high in rutile.", "pressure_at_this_lattice_GPa": -0.1, "static_permittivity": 11.8, "electronic_permittivity": 4.77}, "structure": {"about": "As relaxed above. The first 150 atoms are the film's.", "cell_in_the_plane_A": [[3.893, 7.786], [-7.786, 3.893]], "symbols": "Cl Bi O O Bi Cl Cl Bi O O Bi Cl Cl Bi O O Bi Cl Cl Bi O O Bi Cl Cl Bi O O Bi Cl Cl Bi O O Bi Cl Cl Bi O O Bi Cl Cl Bi O O Bi Cl Cl Bi O O Bi Cl Cl Bi O O Bi Cl Cl Bi O O Bi Cl Cl Bi O O Bi Cl Cl Bi O O Bi Cl Cl Bi O O Bi Cl Cl Bi O O Bi Cl Cl Bi O O Bi Cl Cl Bi O O Bi Cl Cl Bi O O Bi Cl Cl Bi O O Bi Cl Cl Bi O O Bi Cl Cl Bi O O Bi Cl Cl Bi O O Bi Cl Cl Bi O O Bi Cl Cl Bi O O Bi Cl Cl Bi O O Bi Cl Ti C Ti C Ti C Ti C Ti C Ti C Ti C Ti C Ti C Ti C Ti C Ti C Ti C Ti C Ti C Ti C Ti C Ti C Ti C Ti C Ti C Ti C Ti C Ti C Ti C Ti C Ti C Ti C Ti C Ti C Ti C Ti C Ti C Ti C Ti C Ti C Ti C Ti C Ti C Ti C", "positions_A": "-1.96 3.89 52.35; -3.90 5.84 50.99; -3.90 3.89 49.74; -1.96 5.84 49.74; -1.96 3.89 48.49; -3.90 5.84 47.15; -1.96 3.89 44.95; -3.90 5.84 43.62; -3.90 3.89 42.37; -1.96 5.84 42.37; -1.96 3.89 41.12; -3.90 5.84 39.79; -1.96 3.89 37.59; -3.90 5.84 36.27; -3.90 3.89 35.01; -1.96 5.84 35.01; -1.96 3.89 33.76; -3.90 5.84 32.43; -1.96 3.89 30.24; -3.90 5.84 28.91; -3.90 3.89 27.66; -1.96 5.84 27.66; -1.96 3.89 26.41; -3.90 5.84 25.07; -1.95 3.90 22.88; -3.90 5.84 21.56; -3.90 3.90 20.31; -1.97 5.84 20.30; -1.97 3.89 19.07; -3.99 5.86 17.68; -1.96 7.79 52.35; -3.90 9.73 50.99; -3.90 7.79 49.74; -1.96 9.73 49.74; -1.96 7.79 48.49; -3.90 9.73 47.15; -1.96 7.79 44.95; -3.90 9.73 43.62; -3.90 7.79 42.37; -1.96 9.73 42.37; -1.96 7.79 41.12; -3.90 9.73 39.79; -1.96 7.79 37.59; -3.90 9.73 36.27; -3.90 7.79 35.01; -1.96 9.73 35.01; -1.96 7.79 33.76; -3.90 9.73 32.43; -1.96 7.79 30.24; -3.90 9.73 28.91; -3.90 7.79 27.66; -1.96 9.73 27.66; -1.96 7.79 26.41; -3.90 9.73 25.07; -1.95 7.78 22.88; -3.90 9.74 21.56; -3.90 7.79 20.30; -1.95 9.73 20.31; -1.96 7.80 19.07; -3.81 9.72 17.68; -5.85 3.89 52.35; -0.01 1.95 50.99; -0.01 0.00 49.74; -5.85 5.84 49.74; -5.85 3.89 48.49; -0.01 1.95 47.15; -5.85 3.89 44.95; -0.01 1.95 43.62; -0.01 0.00 42.37; -5.85 5.84 42.37; -5.85 3.89 41.12; -0.01 1.95 39.79; -5.85 3.89 37.59; -0.01 1.95 36.27; -0.01 0.00 35.01; -5.85 5.84 35.01; -5.85 3.89 33.76; -0.01 1.95 32.43; -5.85 3.89 30.24; -0.01 1.95 28.91; -0.01 0.00 27.66; -5.85 5.84 27.66; -5.85 3.89 26.41; -0.01 1.95 25.07; -5.85 3.89 22.88; -0.01 1.95 21.56; 3.88 7.78 20.31; -5.86 5.84 20.31; -5.85 3.89 19.04; -0.03 1.86 17.68; 1.94 3.89 52.35; -0.01 5.84 50.99; -0.01 3.89 49.74; 1.94 5.84 49.74; 1.94 3.89 48.49; -0.01 5.84 47.15; 1.94 3.89 44.95; -0.01 5.84 43.62; -0.01 3.89 42.37; 1.94 5.84 42.37; 1.94 3.89 41.12; -0.01 5.84 39.79; 1.94 3.89 37.59; -0.01 5.84 36.27; -0.01 3.89 35.01; 1.94 5.84 35.01; 1.94 3.89 33.76; -0.01 5.84 32.43; 1.94 3.89 30.24; -0.01 5.84 28.91; -0.01 3.89 27.66; 1.94 5.84 27.66; 1.94 3.89 26.41; -0.01 5.84 25.08; 1.93 3.90 22.88; -0.01 5.84 21.55; -0.01 3.88 20.30; 1.95 5.84 20.30; 1.94 3.88 19.07; -0.01 5.84 17.78; 1.94 7.79 52.35; -0.01 9.73 50.99; -0.01 7.79 49.74; -1.96 1.95 49.74; 1.94 7.79 48.49; -0.01 9.73 47.15; 1.94 7.79 44.95; -0.01 9.73 43.62; -0.01 7.79 42.37; -1.96 1.95 42.37; 1.94 7.79 41.12; -0.01 9.73 39.79; 1.94 7.79 37.59; -0.01 9.73 36.27; -0.01 7.79 35.01; -1.96 1.95 35.01; 1.94 7.79 33.76; -0.01 9.73 32.43; 1.94 7.79 30.24; -0.01 9.73 28.91; -0.01 7.79 27.66; -1.96 1.95 27.66; 1.94 7.79 26.41; -0.01 9.73 25.07; 1.93 7.78 22.88; -0.01 9.73 21.56; 0.00 7.80 20.30; -1.96 1.95 20.30; 1.95 7.79 19.07; -3.89 2.03 17.68; 0.96 7.79 6.10; 2.91 6.81 6.00; 2.91 6.81 8.18; 0.96 7.79 8.17; 0.96 7.79 10.32; 2.91 6.82 10.32; 2.92 6.82 12.46; 0.96 7.79 12.47; 0.96 7.78 14.53; 2.89 6.82 14.64; -0.98 3.89 6.10; 0.96 2.92 6.00; 0.96 2.92 8.18; -0.98 3.89 8.17; -0.98 3.89 10.32; 0.97 2.92 10.32; 0.97 2.91 12.46; -0.98 3.89 12.47; -0.98 3.90 14.53; 0.98 2.94 14.64; 1.94 4.87 6.10; -3.90 7.79 6.00; -3.90 7.79 8.18; 1.94 4.87 8.17; 1.94 4.87 10.32; -3.90 7.79 10.32; -3.90 7.79 12.46; 1.94 4.87 12.47; 1.93 4.87 14.53; -3.90 7.79 14.64; -2.93 9.73 6.10; -0.98 8.76 6.00; -0.98 8.76 8.18; -2.93 9.73 8.17; -2.93 9.74 10.33; -0.98 8.76 10.32; -0.99 8.77 12.46; -2.93 9.74 12.50; -2.94 9.73 14.59; -0.99 8.74 14.64; -0.01 0.97 6.10; -5.85 3.89 6.00; -5.85 3.89 8.18; -0.01 0.97 8.17; -0.01 0.97 10.33; -5.85 3.89 10.33; -5.85 3.89 12.48; 0.00 0.98 12.50; -0.01 0.99 14.59; -5.85 3.89 14.69; -4.88 5.84 6.10; -2.93 4.87 6.00; -2.93 4.87 8.18; -4.88 5.84 8.17; -4.88 5.84 10.33; -2.93 4.86 10.32; -2.94 4.86 12.46; -4.87 5.84 12.50; -4.86 5.85 14.59; -2.91 4.86 14.64; -1.96 6.81 6.10; -0.01 5.84 6.00; -0.01 5.84 8.18; -1.96 6.81 8.17; -1.96 6.81 10.32; -0.01 5.84 10.32; -0.01 5.84 12.44; -1.96 6.81 12.47; -1.95 6.81 14.53; -0.01 5.84 14.60; -3.90 2.92 6.10; -1.96 1.95 6.00; -1.96 1.95 8.18; -3.90 2.92 8.17; -3.90 2.92 10.33; -1.96 1.95 10.32; -1.96 1.95 12.46; -3.91 2.92 12.50; -3.90 2.91 14.59; -1.96 1.95 14.64"}, "run_times": ["structure search with the learned potential PET-MAD and D3 (230 atoms): 423 s on 16 vCPUs (AMD EPYC).", "r²SCAN+rVV10 relaxation of the stack in our DFT code (230 atoms): 565 s on 16 vCPUs (AMD EPYC).", "r²SCAN+rVV10 gating of the stack with frozen ions in our DFT code, 2 runs (230 atoms): 798 to 975 s each on 16 vCPUs (AMD EPYC, Intel Xeon).", "r²SCAN+rVV10 dielectric response of the bulk crystal in our DFT code (6 atoms): 39 s on 16 vCPUs (AMD EPYC)."]}